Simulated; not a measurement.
{"formula": "BaAgGe2", "space_group": "Cmcm", "property": "optical response and colour of a metal", "method": {"name": "r²SCAN", "program": "dft", "known_error": "In our tests on 21 metals, its reflectance near 633 nm missed the measured one by 4 percentage points in the median, but by 19 to 28 in copper, TiN and AuAl₂, and in an earlier test by 38 in VN."}, "notes": ["The spectrum is that of independent particles, without local fields or spin–orbit coupling. The free electrons' damping isn't calculated, but taken as 0.1 eV. The transitions between bands are smeared by 0.1 eV, and their lifetimes, which would smooth peaks and dips, are left out.", "A reflectance is a flat surface's at normal incidence, and the colour is that of its mirror reflection in daylight. They and ε are means over polarisations. The film is free-standing and has that mean ε, and the sunlight is AM1.5G. The sphere is far smaller than the wavelength, and a value for a range is a mean over photon energy. The dip is the lowest clear local minimum from 390 to 750 nm, and its place is only rough.", "r²SCAN puts the filled d bands of Ag too high, so any transitions from them begin too low, in a true metal by some tenths of an eV.", "The lowest plasmon is taken as the first energy at which ε₁ rises through zero with an ε₂ under 2, or under 5 if that zero is sharp. The strongest peak of energy loss can lie far higher. Over 8 eV ε₁ often grazes zero, so the plasmon can be many eV wide, and another zero could have counted. Its energy hasn't been tested against measurement."], "values": {"unscreened_plasma_energy_of_free_electrons_eV": 3.21, "least_unscreened_plasma_energy_over_polarisations_eV": 1.04, "polarisation_of_plasmon_and_onset": "along a", "lowest_plasmon_eV": 11.36, "interband_onset_eV": null, "reflectance_percent": {"450 nm": 35, "550 nm": 44, "633 nm": 47, "650 nm": 48}, "permittivity_at_633_nm": {"ε1": 2.7, "ε2": 14}, "dip_in_reflectance": {"wavelength_nm": 430, "reflectance_percent": 34}, "interband_ε2": {"0.5 eV": 4.8, "0.75 eV": 5.9, "1 eV": 11, "1.25 eV": 18, "1.5 eV": 21, "2 eV": 14, "3 eV": 9.1, "5 eV": 7.8}, "colour_CIELAB": {"L*": 72, "a*": 0, "b*": 9, "C*": 9}, "sunlight_absorbed_by_an_opaque_piece_percent": 54, "daylight_through_a_10_nm_film_percent": 34, "width_of_hyperbolic_range_eV": 0.62, "absorption_of_a_small_sphere_in_water_um2_per_um3": {"400 to 700 nm": 17, "700 to 1350 nm": 5.7}, "mean_interband_ε2_from_800_to_2500_nm": 12}, "structure": {"cell": {"a": 4.534, "b": 12.583, "c": 7.429}, "sites": [["Ba", "4c", 0, 0.154, 0.25], ["Ag", "4c", 0, 0.8876, 0.25], ["Ge", "8f", 0, 0.4099, 0.072]], "relaxed_in": "r²SCAN", "starting_structure": "a calculated one from the Alexandria database"}, "ground_state": {"method": "r²SCAN", "program": "dft", "energy_above_hull_meV_per_atom": 54, "magnetic_order": "none"}, "notes_on_the_results": {"notes": ["The free electrons' plasma energy is 3.21 eV (4.4 along a, 1.0 along b and 3.2 along c). The plasmon is given for light polarised along a, where the crystal conducts best. That polarisation's ε₁ first rises through zero at 1.01 eV, but with an ε₂ of 6.0 that is too damped to count as a plasmon. The lowest zero that is sharp, or has little loss, is the plasmon at 11.36 eV.", "Up to 8 eV, the mean ε₂ of the transitions between bands has local peaks of 21 at 1.5 eV and 13 at 3.4 eV. For light polarised along a, the ε₂ of the transitions between bands is already over 1 at 0.3 eV, the lowest energy that is looked at, so no onset is given. A clear window, in which it stays under 1 just above the plasmon, is looked for only where the plasmon lies under 5 eV.", "At 633 nm, by axis, ε is 1.8 + 12i along a, 10 + 15i along b and −3.9 + 15i along c. Depending on the polarisation, it reflects 43% along a, 44% along b and 55% along c, a contrast of 12 points.", "Between 0.5 and 5 eV, a small sphere of it in water absorbs with its most prominent peak at 2.64 eV, where its cross-section for each volume is 22 μm² per μm³ and ε is 1.9 + 7.1i for the polarisation that absorbs most. By 5 eV that cross-section has risen further, to 70. The sphere's plasmon needs ε₁ near −3.5 and a small ε₂.", "From 0.3 eV, the lowest energy that is looked at, to 0.92 eV the crystal is hyperbolic: ε₁ is negative for one polarisation and positive for another, and in both larger in size than ε₂. The loss matters least at 0.68 eV, where ε is −28 + 9.7i along a, 22 + 5.3i along b and 8.2 + 10i along c. Its upper end is set by the negative ε₁, and just beyond it ε is −4.9 + 5.0i along a."]}, "run_times": {"this_property": ["r²SCAN single point with independent-particle optics (8 atoms, 300 k-points, 127 bands, k·p interpolation between the k-points): 2.3 min on 4 vCPUs (Intel Xeon)."]}}